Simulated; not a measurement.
{"formula": "SnSe2", "space_group": "P-3m1", "property": "surface energy and band edges", "of": {"face": "(0 1 -1 3)", "termination": "Se, with Sn at 0.75 Å beneath it as cut"}, "method": {"name": "r²SCAN+rVV10 on a slab, with HSE06 for the band edges that are marked so", "program": "dft", "known_error": "In our tests on ten faces, ionisation energies were on average 0.4 eV off in HSE06 and 0.8 in r²SCAN, and up to 1.1 and 1.7 too low (MgO), and seven faces' affinities 0.3 and 0.4 eV off on average, and up to 0.9 and 1.2; the surface energy is untested."}, "notes": ["Layers, chains or molecules can stay where the learned potential left them, with forces under the limit, so the outer atoms' moves are unsure.", "The cut breaks 4.5 Sn–Se (2.71 Å) bonds per nm², for the two new faces together.", "The slab is bare and stoichiometric. A learned potential (PET-OMat) chose its cut and starting positions, from which r²SCAN+rVV10 relaxed it, with its middle held. A reconstruction may have been missed.", "The values leave out spin–orbit coupling."], "caution": "The crystal's structure or ground state is in some doubt; see the notes after the results.", "values": {"surface_energy_J_per_m2": 0.32, "ionisation_energy_eV": 6.17, "electron_affinity_eV": 5.27, "ionisation_energy_hse06_eV": 6.42, "electron_affinity_hse06_eV": 5.12, "gap_at_face_eV": 0.9, "tensile_surface_stress_averaged_over_directions_N_per_m": 0.4, "outer_atoms_move_out_from_slab_middle_A": {"Se": -0.11}}, "measured": ["Measured on SnSe2 (P-3m1): electron affinity 5.18 eV (n-type)."], "structure": {"cell": {"a": 3.825, "c": 6.233}, "sites": [["Sn", "1a", 0, 0, 0], ["Se", "2d", "1/3", "2/3", 0.2529]], "relaxed_in": "r²SCAN+rVV10", "starting_structure": "a measured one from the Crystallography Open Database", "slab": {"atoms": 36, "thickness_A": 21.1, "surface_cell": {"a": 3.83, "b": 11.89, "gamma": 99.3}}}, "ground_state": {"method": "r²SCAN+rVV10", "program": "dft", "energy_above_hull_meV_per_atom": 0, "magnetic_order": "none"}, "notes_on_the_results": {"notes": ["The remaining notes are on the crystal's structure and ground state.", "At its size, the gap in r²SCAN+rVV10 is typically 20 to 40% too narrow, by our tests, and can be under half the real one."]}, "run_times": {"this_property": ["The learned potential PET-OMat, screening and relaxations of candidate slabs, 3 runs (at most 128 atoms): from 28 s (1 face) to 54 s (12 faces) on 16 vCPUs (AMD EPYC), summing to 2.2 min.", "r²SCAN+rVV10 relaxation in a fixed cell, 2 runs (36 k-points, cell with vacuum): 11 s (9 atoms, 2 steps) and 17 s (6 atoms, 3 steps) on 4 vCPUs.", "r²SCAN+rVV10 relaxation in a fixed cell, 4 runs (12 k-points, cell with vacuum): from 3.2 min (27 atoms, 5 steps) to 5.5 min (27 atoms, 8 steps) on 16 vCPUs (AMD EPYC), summing to 17 min.", "r²SCAN+rVV10 single point, 6 runs: from 9 s (3 atoms, 480 k-points) to 20 s (9 atoms, 64 k-points, cell with vacuum) on 4 vCPUs, summing to 71 s.", "r²SCAN+rVV10 single point, 6 runs (cell with vacuum): from 30 s (27 atoms, 10 k-points) to 89 s (36 atoms, 24 k-points) on 16 vCPUs (AMD EPYC), summing to 5.9 min.", "r²SCAN+rVV10 single point with band energies, 3 runs: from 5 s (3 atoms, 240 k-points, bands at 1 k-point) to 11 s (9 atoms, 64 k-points, bands at 16 k-points, cell with vacuum) on 4 vCPUs (AMD EPYC), summing to 22 s.", "r²SCAN+rVV10 single point with band energies, 2 runs (36 atoms, 24 k-points, bands at 26 k-points, cell with vacuum): 2.8 to 3.3 min each on 16 vCPUs (AMD EPYC).", "HSE06 single point with band energies (3 atoms, 240 k-points, bands at 5 k-points): 44 s on 16 vCPUs (Intel Xeon).", "HSE06 single point, 3 runs (cell with vacuum): from 16 s (6 atoms, 25 k-points) to 31 min (27 atoms, 10 k-points) on 16 vCPUs (AMD EPYC), summing to 61 min.", "Together these used 25 vCPU-hours.", "These runs were for 3 cuts of its faces together."]}}